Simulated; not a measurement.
{"formula": "CaFeSiO5", "space_group": "C2/c", "property": "magnetic ordering temperature, exchange couplings and magnons", "method": {"name": "r²SCAN+U (U = 2.5 eV on Fe) fit to collinear orders' energies, with a classical Monte Carlo", "program": "The DFT code and UppASD 6.0.2", "known_error": "On oxides and fluorides with a U it was mostly too low, and came within a quarter of the measured ordering temperature for 7 of 9 in our first test but only 1 of 11 in a second, where it gave 0.1 to 2 times the measured one, and it was far too high for a ferromagnetic iodide."}, "notes": ["The couplings are from the energies of collinear orders, with the relaxed crystal held. 19 runs were made, in cells of up to 32 atoms. The k-meshes have 48 to 96 points.", "The magnons are from linear spin-wave theory without anisotropy.", "The Curie–Weiss temperature is much rougher than an ordering temperature, and can have the wrong sign where couplings compete.", "A coupling's neighbours are the number of such pairs that an atom of its first site has, on average.", "With the same couplings, quantum spins S would have mean-field and Curie–Weiss temperatures (S + 1)/S times as large as these classical ones.", "With a U the couplings and magnons may still be too strong. Classical spins order too low, which can hide that in the temperature.", "The remaining notes are on the crystal's structure and ground state.", "In our tests on oxides, the gap in r²SCAN with a U missed measured ones by 0.5 eV on average, and was about as often too wide as too narrow.", "r²SCAN+U can choose the wrong magnetic order, or give one to a crystal that really has none."], "caution": "Some of these results are doubtful; see the notes after them.", "values": {"neel_temperature_K": 50, "mean_field_temperature_K": 76, "curie_weiss_temperature_K": 34, "model_keeps_the_order": true, "magnon_bandwidth_meV": 16, "fastest_magnon_speed_km_per_s": 2.7, "slowest_magnon_speed_km_per_s": 1.5, "mean_spins_with_what_they_induce_μB": {"Fe": 4.0}, "chief_couplings": [{"pair": "Fe–Fe", "distance_Å": 3.41, "neighbours": 2, "spins": "parallel", "J_meV": 6.14}, {"pair": "Fe–Fe", "distance_Å": 5.47, "neighbours": 2, "spins": "opposed", "J_meV": -0.96}, {"pair": "Fe–Fe", "distance_Å": 5.71, "neighbours": 4, "spins": "opposed", "J_meV": -0.89}, {"pair": "Fe–Fe", "distance_Å": 5.96, "neighbours": 2, "spins": "parallel", "J_meV": 0.36}, {"pair": "Fe–Fe", "distance_Å": 6.81, "neighbours": 2, "spins": "parallel", "J_meV": 0.63}]}, "structure": {"cell": {"a": 6.459, "b": 8.826, "c": 6.814, "beta": 113.87}, "sites": [["Ca", "4e", 0, 0.3295, 0.25], ["Fe", "4a", 0, 0, 0], ["Si", "4e", 0, 0.6791, 0.25], ["O", "4e", 0, 0.0684, 0.25], ["O", "8f", 0.1029, 0.2177, 0.6134], ["O", "8f", 0.1872, 0.4392, 0.9142]], "relaxed_in": "r²SCAN+U (U = 2.5 eV on Fe)", "starting_structure": "a calculated one from the Alexandria database"}, "ground_state": {"method": "r²SCAN+U", "program": "dft", "energy_above_hull_meV_per_atom": 82, "magnetic_order": "antiferromagnetic"}, "notes_on_the_results": {"notes": ["They are fitted to E = −Σ J e·e over pairs of unit vectors, so a positive J favours parallel spins. There are 7 couplings, out to 6.8 Å, which take in those of longer bonds. Of the couplings, 2 are too small to tell from none, and taken as none. The fit misses the energies by 0.24 meV per spin, where those energies span 17 meV per spin. So large a misfit could hide weak couplings that matter, so the results are rough.", "All of one atom's couplings add up to: Fe +19.8 meV. In such a sum each counts as positive where it favours this order. In the model, parallel spins lie 5.5 meV per spin above this order, with the structure held.", "In the model this order is stable against every small turn, so no spiral, canting or other order lies lower."]}, "run_times": {"this_property": ["r²SCAN+U single point, 18 runs (spin-polarised): from 16 s (32 atoms, 48 k-points) to 43 s (32 atoms, 64 k-points) on 16 vCPUs (AMD EPYC), summing to 8.2 min.", "r²SCAN+U single point (16 atoms, 96 k-points, spin-polarised): 23 s on 4 vCPUs (AMD EPYC).", "UppASD, classical Heisenberg Monte Carlo temperature scan with the model's ground state and spin waves (4 spins and 24 couplings per cell, supercells of some thousands of spins): 20 s on 16 vCPUs (AMD EPYC).", "Together these used 2.3 vCPU-hours."]}}